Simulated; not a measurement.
{"formula": "MoNi2Au", "space_group": "P4/mmm", "property": "Mössbauer parameters", "of": {"nucleus": "197Au"}, "method": {"name": "r²SCAN", "program": "dft", "known_error": "Those of linear gold(I) were 11 to 38% too small, and those of square-planar gold(III) up to 1.9 mm/s off, most of all where the measured one is near zero."}, "notes": ["Spin–orbit coupling is left out, which can move the gradients at and beside Au. In our tests it moved some heavy elements' by next to nothing, and Bi's in Bi₂Se₃ by over half."], "structure": {"cell": {"a": 2.692, "c": 7.42}, "sites": [["Mo", "1a", 0, 0, 0], ["Ni", "2h", 0.5, 0.5, 0.2376], ["Au", "1b", 0, 0, 0.5]], "relaxed_in": "r²SCAN", "starting_structure": "a calculated one from the Alexandria database"}, "values": {"sites": {"Au": {"isomer_shift_mm_per_s": null, "quadrupole_splitting_mm_per_s": 1.34, "Vzz_1e21_V_per_m2": 12.6, "asymmetry": 0, "Vzz_axis": "along c"}}}, "ground_state": {"method": "r²SCAN", "program": "dft", "energy_above_hull_meV_per_atom": 95, "magnetic_order": "none"}, "notes_on_the_results": {"notes": ["The parameters are for atoms at rest. Velocities are for the γ ray of 77.3 keV. The splitting has the sign of eQVzz, for the ground level's tabulated quadrupole moment Q of +547 mb (Stone, IAEA, INDC(NDS)-0833, 2021).", "At Au the isomer shift comes out as +1.99 mm/s.", "By Löwdin's projections in the DFT code, Au's d orbitals hold 9.70 electrons, and dxy + dx²−y² − (dxz + dyz)/2 − dz² is −0.01, with z along the axis of Vzz. These counts move charge from anions to cations, so they compare only between sites with like neighbours, and to about 0.03 electron. A positive imbalance makes Vzz more positive, but uneven p orbitals, which aren't counted, often outweigh it.", "The isomer shift is against a source in Pt, from the density at the nucleus by a straight line that is fitted to the measured shifts of 12 sites. It misses those by nearly a fifth of their range, so the shift isn't given as a value."]}, "run_times": {"this_property": ["r²SCAN single point with electric field gradients (4 atoms, 18,502 k-points): 2.0 min on 4 vCPUs (Intel Xeon).", "r²SCAN single point with electric field gradients on a coarser k-mesh as a check (4 atoms, 7,168 k-points): 72 s on 4 vCPUs (Intel Xeon).", "r²SCAN single point (4 atoms, 3,888 k-points): 36 s on 4 vCPUs (Intel Xeon).", "Together these used 15 vCPU-minutes."]}}